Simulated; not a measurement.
{"formula": "Hf3CoPd2Zn3", "space_group": "P-62m", "property": "orbital make-up of the electronic states", "method": {"name": "r²SCAN, with Löwdin's projections of the states", "program": "our DFT code", "known_error": "In our tests on 61 crystals, our DFT code and VASP agreed within 0.05 eV on a centre and 1 point on a share nine times in ten, but another choice of orbitals often changes a share by 10 to 60% of itself, and typically moves a centre by 0.1 eV, or by 0.3 for an early metal's d and 0.7 for a metal's p."}, "notes": ["Our DFT code projects the states on free atoms' orbitals, made orthogonal by Löwdin's method, and our own script averages over energy, so counts and shares are approximate.", "A shell's centre is the mean energy of the middle 80% of its filled states, over all its element's atoms, and its marks are the means around their 10% and 90% points. Its count includes its share of the bonds, so a formally empty shell has one too.", "In our tests against measurement (in arXiv:1505.05245 and arXiv:2007.11150), r²SCAN put the d states of Zn and Cd 1.6 to 3.2 eV too high.", "Energies are from the Fermi level, and states are counted down to −12 eV, or −17 for Hf 5d and Zn 3d. A shell may have gaps between its marks, so its centre is a mean and needn't be a level. Weight in a distant band can pull a mark far out, and the centre too.", "Densities of states are of both spins, and are converged to about 5%, except beside narrow peaks and in dips. Those at the Fermi level are averaged over about 0.1 eV, so beside a steep edge they take in its tail.", "The rest of the states lies in shells that aren't named, such as most elements' outer s, or in no orbital, as between the atoms. Most metals' empty p shells aren't projected on, so their neighbours' counts and shares take in part of that weight.", "These states are calculated without spin–orbit coupling, which would split Hf 5d.", "The remaining notes are on the crystal's structure and ground state.", "r²SCAN puts the magnetic metals Cr, Fe and Co too low in energy beside many of their compounds, so one that has been made can seem unstable, most of all where that element is among its competing phases."], "values": {"filled_shells": {"Hf 5d": {"electrons_per_atom": 3.3, "centre_eV": -2.87, "lower_mark_eV": -5.9, "upper_mark_eV": -0.7}, "Co 3d": {"electrons_per_atom": 7.9, "centre_eV": -2.66, "lower_mark_eV": -3.6, "upper_mark_eV": -1.6}, "Pd 4d": {"electrons_per_atom": 9.3, "centre_eV": -3.96, "lower_mark_eV": -5.3, "upper_mark_eV": -2.8}, "Zn 3d": {"electrons_per_atom": 9.9, "centre_eV": -7.68, "lower_mark_eV": -7.8, "upper_mark_eV": -7.4}}, "states_at_the_fermi_level_per_eV_per_atom": 0.3, "mean_states_per_eV_per_atom_in_ranges_from_the_fermi_level": {"−1.5 to 0 eV": 0.41, "−0.3 to 0 eV": 0.27, "0 to 0.3 eV": 0.49, "0 to 1.5 eV": 0.67}, "shares_at_the_fermi_level_percent": {"Hf 5d": 51, "Co 3d": 10, "Pd 4d": 4, "Zn 3d": 1, "the rest": 34}, "states_at_the_fermi_level_per_eV_per_atom_of_its_element": {"Hf 5d": 0.46, "Co 3d": 0.26, "Pd 4d": 0.058, "Zn 3d": 0.005}}, "structure": {"cell": {"a": 7.308, "c": 3.176}, "sites": [["Hf", "3f", 0.2677, 0, 0], ["Co", "1b", 0, 0, 0.5], ["Pd", "2c", "1/3", "2/3", 0], ["Zn", "3g", 0.6221, 0, 0.5]], "relaxed_in": "r²SCAN", "starting_structure": "a calculated one from the Alexandria database"}, "ground_state": {"method": "r²SCAN", "program": "our DFT code", "energy_above_hull_meV_per_atom": 77, "magnetic_order": "none"}, "notes_on_the_results": {"notes": ["Within 1.5 eV of the Fermi level the density of states, per eV and atom and averaged over about 0.1 eV, is highest (1.50) at +0.70 eV. It stays above half of that from +0.48 to +0.88 eV. Within 1.5 eV of the Fermi level it is lowest (0.26) at −0.10 eV."]}, "run_times": {"this_property": ["Our DFT code, r²SCAN single point with density of states (9 atoms, 396 k-points, 2,541-point k-mesh for the density of states): 36 s on 16 vCPUs (AMD EPYC)."]}}